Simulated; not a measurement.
{"material": "amorphous Lu₀.₉Si₀.₁O₁.₅₅ on 4H-SiC", "family": "amorphous insulators on GaN and silicon carbide", "design": {"channel": "4H-SiC", "host": "Lu", "guest": "Si", "share": 0.1, "nitrogen": 0}, "what": "one cell of amorphous Lu₀.₉Si₀.₁O₁.₅₅", "formula": "Lu36O62Si4", "method": "Quenched from the melt with the learned potential PET-MAD, which also gave the vibrations, and relaxed with its cell in r²SCAN (our DFT code). The gap with vibrations is from one snapshot, so its difference from the gap at rest is noisy. A gap is at Γ. It passes over one filled level for every 20 anions, and up to as many empty ones that are spread over fewer than ten atoms. The optical permittivity is from r²SCAN in VASP.", "check_against_measurements": {"summary": "Barriers for holes were compared with 18 photoemission values from three groups, mostly of simple oxides on GaN. A change of insulator within one group's values was 0.63 eV off, against 1.03 eV for predicting no change, but among the metal oxides alone it was hardly better than predicting no change. Barriers for electrons failed the same check (1.6 eV off, no better than no change), and oxynitrides, the interface's own dipole and the other properties are unchecked.", "properties": {"barrier for holes": {"bar": "missed, with an error in a change of 0.63 eV, where 0.5 was allowed and predicting no change gives 1.03", "least_change_taken_as_resolved": "0.65 eV"}}, "failed": {"barrier for electrons": "an error in a change of 1.63 eV, against a bar of 0.50 and 1.60 for predicting no change"}}, "known_limit": "Against 12 measured cases on GaN and SiC, ten of this method's conduction edges were within about 0.8 eV, as often high as low. MgO's was about 3 eV too low, and that of an oxide of Al and Ti 1.5 eV too high. So a change in the barrier for electrons between insulators was no better than predicting none.", "caveats": ["By our own rule, a cell is partly crystallised if its cations' strongest Bragg peak is over half a perfect crystal's. Glassy ones have 0.15 to 0.4 of it, and some lie between.", "The hybrid's gaps of these glasses can miss those of real films by about 2 eV either way. Silica's is 9.9 eV against a measured 8.9 (Afanas'ev and Stesmans, 2000), and MgO's barriers on GaN are 2.3 eV for holes and 0.1 for electrons, against a measured 1.2 and 2.8 (Supardan and colleagues, 2019)."], "quench_ps": 13.8, "partly_crystallised": false, "density_g_cm3": 8.524, "optical_permittivity_zz": 3.477, "gap_ev": {"r2scan": 3.746, "hse06": 4.902, "dielectric_dependent_pbe0": 5.987, "dielectric_dependent_pbe0_with_vibrations": 5.838}, "cations": {"Lu": {"anions_around": 6.194, "median_bond_angstrom": 2.225}, "Si": {"anions_around": 4.0, "median_bond_angstrom": 1.629}}, "largest_force_left_ev_angstrom": 0.02, "structure_from_learned_potential": {"lattice_angstrom": [[11.281, 0.0, 0.0], [0.0, 11.281, 0.0], [0.0, 0.0, 11.281]], "sites_fractional": [["Lu", 0.6874, 0.7398, 0.2829], ["Lu", 0.7775, 0.3033, 0.4974], ["O", 0.8262, 0.4328, 0.6313], ["Lu", 0.3328, 0.3513, 0.0417], ["Lu", 0.7358, 0.3807, 0.7926], ["O", 0.3798, 0.6208, 0.6931], ["O", 0.1412, 0.6421, 0.6703], ["Lu", 0.9144, 0.0856, 0.7066], ["O", 0.6339, 0.4578, 0.9318], ["O", 0.431, 0.9278, 0.091], ["Lu", 0.0843, 0.845, 0.9171], ["O", 0.3272, 0.4907, 0.1755], ["O", 0.9917, 0.9834, 0.2499], ["Lu", 0.1125, 0.3131, 0.6042], ["Lu", 0.8941, 0.8507, 0.1368], ["Lu", 0.1389, 0.8495, 0.2743], ["Lu", 0.5821, 0.9113, 0.7431], ["Si", 0.4085, 0.8307, 0.2], ["O", 0.2785, 0.4045, 0.6488], ["O", 0.2983, 0.1353, 0.8063], ["Lu", 0.2564, 0.5813, 0.5266], ["O", 0.4029, 0.9296, 0.7904], ["O", 0.9539, 0.1921, 0.0454], ["O", 0.6273, 0.7689, 0.6213], ["O", 0.7575, 0.6079, 0.7683], ["Si", 0.7177, 0.4595, 0.2927], ["O", 0.1023, 0.4564, 0.4733], ["O", 0.8021, 0.2004, 0.8179], ["Lu", 0.0029, 0.099, 0.4244], ["O", 0.7097, 0.9016, 0.1674], ["Lu", 0.9451, 0.5619, 0.7258], ["Lu", 0.0582, 0.8009, 0.6055], ["O", 0.579, 0.7544, 0.8636], ["Lu", 0.2869, 0.0347, 0.6348], ["Lu", 0.7038, 0.5858, 0.5777], ["O", 0.6857, 0.8886, 0.4032], ["O", 0.5128, 0.732, 0.1756], ["O", 0.2848, 0.7631, 0.1881], ["O", 0.6199, 0.3827, 0.3622], ["Lu", 0.9793, 0.5992, 0.3798], ["Lu", 0.191, 0.3942, 0.3052], ["O", 0.816, 0.1578, 0.3701], ["O", 0.2673, 0.2486, 0.2108], ["O", 0.5831, 0.4581, 0.6693], ["Lu", 0.4799, 0.8065, 0.4811], ["O", 0.8728, 0.724, 0.2804], ["O", 0.6011, 0.6466, 0.4232], ["O", 0.4348, 0.1848, 0.064], ["O", 0.5319, 0.1253, 0.3711], ["O", 0.8782, 0.4541, 0.9061], ["Lu", 0.1899, 0.6148, 0.0938], ["O", 0.063, 0.162, 0.8022], ["Lu", 0.0231, 0.3346, 0.9244], ["Lu", 0.2319, 0.5163, 0.807], ["O", 0.8855, 0.6886, 0.5619], ["O", 0.8959, 0.9293, 0.9557], ["Lu", 0.7617, 0.5298, 0.0371], ["O", 0.147, 0.9109, 0.7383], ["O", 0.105, 0.7391, 0.4297], ["Lu", 0.4427, 0.364, 0.5736], ["O", 0.0869, 0.5382, 0.2369], ["O", 0.3881, 0.4646, 0.898], ["O", 0.777, 0.9383, 0.7252], ["O", 0.6241, 0.2189, 0.5697], ["O", 0.4421, 0.9064, 0.3164], ["O", 0.5313, 0.9941, 0.574], ["O", 0.186, 0.2335, 0.9822], ["Lu", 0.2991, 0.7805, 0.7486], ["Lu", 0.5248, 0.5695, 0.8181], ["Lu", 0.4203, 0.0475, 0.9416], ["Si", 0.1779, 0.1283, 0.8825], ["O", 0.1541, 0.4622, 0.9834], ["O", 0.7683, 0.7202, 0.0274], ["O", 0.0654, 0.4146, 0.7567], ["O", 0.1768, 0.013, 0.9705], ["O", 0.2313, 0.0108, 0.2476], ["O", 0.97, 0.7419, 0.7974], ["O", 0.2197, 0.7031, 0.9086], ["O", 0.1546, 0.1326, 0.539], ["O", 0.3564, 0.4351, 0.4218], ["Lu", 0.6853, 0.044, 0.2917], ["Lu", 0.871, 0.2392, 0.2032], ["Lu", 0.7968, 0.7773, 0.8451], ["Lu", 0.4615, 0.5493, 0.3052], ["O", 0.9486, 0.9579, 0.5504], ["O", 0.9316, 0.2149, 0.5715], ["O", 0.61, 0.9981, 0.9216], ["O", 0.653, 0.5587, 0.2108], ["O", 0.044, 0.2408, 0.2914], ["O", 0.4, 0.1792, 0.5564], ["Lu", 0.3913, 0.1077, 0.2355], ["Lu", 0.7826, 0.0872, 0.9691], ["O", 0.3122, 0.8548, 0.5708], ["O", 0.8122, 0.4889, 0.3995], ["Lu", 0.5977, 0.8335, 0.031], ["Si", 0.5277, 0.1251, 0.5164], ["Lu", 0.1216, 0.1294, 0.1488], ["Lu", 0.7867, 0.8551, 0.5502], ["O", 0.3684, 0.6726, 0.4071], ["O", 0.0664, 0.7787, 0.1024], ["O", 0.7269, 0.1422, 0.1365], ["O", 0.802, 0.4071, 0.1851]]}, "structure_after_r2scan": {"lattice_angstrom": [[11.455, -0.356, -0.269], [-0.356, 11.121, 0.192], [-0.269, 0.192, 11.342]], "sites_fractional": [["Lu", 0.6941, 0.7214, 0.2824], ["Lu", 0.7917, 0.3039, 0.4872], ["O", 0.815, 0.4371, 0.6265], ["Lu", 0.3265, 0.3568, 0.051], ["Lu", 0.7189, 0.3636, 0.7757], ["O", 0.3693, 0.6267, 0.6986], ["O", 0.1344, 0.6428, 0.6725], ["Lu", 0.9111, 0.0863, 0.7118], ["O", 0.6254, 0.4298, 0.9154], ["O", 0.4359, 0.9127, 0.0646], ["Lu", 0.0863, 0.8442, 0.9163], ["O", 0.3141, 0.4961, 0.1778], ["O", 0.0057, 0.975, 0.2541], ["Lu", 0.1047, 0.314, 0.61], ["Lu", 0.8996, 0.8476, 0.136], ["Lu", 0.1481, 0.8423, 0.275], ["Lu", 0.5775, 0.9112, 0.7424], ["Si", 0.4157, 0.8365, 0.1881], ["O", 0.2701, 0.4062, 0.659], ["O", 0.2995, 0.1444, 0.8201], ["Lu", 0.247, 0.592, 0.5332], ["O", 0.4076, 0.9485, 0.7941], ["O", 0.9478, 0.1891, 0.0558], ["O", 0.619, 0.766, 0.6194], ["O", 0.7459, 0.601, 0.7759], ["Si", 0.7391, 0.4495, 0.2691], ["O", 0.0979, 0.4551, 0.4734], ["O", 0.8135, 0.2002, 0.821], ["Lu", 0.0018, 0.0921, 0.4254], ["O", 0.7197, 0.8942, 0.1645], ["Lu", 0.9333, 0.5557, 0.7352], ["Lu", 0.0414, 0.7975, 0.6102], ["O", 0.5741, 0.7504, 0.8599], ["Lu", 0.2836, 0.0431, 0.6461], ["Lu", 0.694, 0.5901, 0.5782], ["O", 0.6744, 0.8705, 0.3928], ["O", 0.5133, 0.7324, 0.1838], ["O", 0.2904, 0.7651, 0.189], ["O", 0.703, 0.3136, 0.3099], ["Lu", 0.9807, 0.5965, 0.376], ["Lu", 0.1821, 0.3951, 0.3099], ["O", 0.8197, 0.124, 0.3708], ["O", 0.2602, 0.2547, 0.2198], ["O", 0.566, 0.4569, 0.6644], ["Lu", 0.4879, 0.8188, 0.4746], ["O", 0.8774, 0.7182, 0.2756], ["O", 0.5917, 0.6314, 0.4197], ["O", 0.4263, 0.1893, 0.0775], ["O", 0.5349, 0.1407, 0.3818], ["O", 0.8724, 0.4473, 0.8949], ["Lu", 0.1844, 0.6172, 0.0922], ["O", 0.0672, 0.1604, 0.8014], ["Lu", 0.0113, 0.3269, 0.9226], ["Lu", 0.2229, 0.5204, 0.813], ["O", 0.8652, 0.7031, 0.5671], ["O", 0.9011, 0.9274, 0.9522], ["Lu", 0.7568, 0.522, 0.012], ["O", 0.1553, 0.9071, 0.7326], ["O", 0.104, 0.7404, 0.4408], ["Lu", 0.4194, 0.3616, 0.5835], ["O", 0.0913, 0.5493, 0.2446], ["O", 0.3812, 0.4744, 0.9082], ["O", 0.7719, 0.9404, 0.7312], ["O", 0.6457, 0.2356, 0.579], ["O", 0.4591, 0.9269, 0.2934], ["O", 0.5845, 0.0, 0.5662], ["O", 0.1797, 0.2381, 0.9869], ["Lu", 0.3031, 0.7886, 0.7532], ["Lu", 0.52, 0.5636, 0.8128], ["Lu", 0.4404, 0.0616, 0.9444], ["Si", 0.18, 0.1331, 0.8903], ["O", 0.1431, 0.4639, 0.984], ["O", 0.7641, 0.7149, 0.0231], ["O", 0.0559, 0.4138, 0.7566], ["O", 0.167, 0.0142, 0.976], ["O", 0.2369, 0.0099, 0.2481], ["O", 0.9653, 0.7414, 0.7976], ["O", 0.2174, 0.7077, 0.9094], ["O", 0.1609, 0.1456, 0.5387], ["O", 0.3488, 0.4385, 0.426], ["Lu", 0.6684, 0.0357, 0.2847], ["Lu", 0.8591, 0.242, 0.2082], ["Lu", 0.7961, 0.7765, 0.8426], ["Lu", 0.4419, 0.5686, 0.3076], ["O", 0.9462, 0.9608, 0.5638], ["O", 0.9343, 0.2137, 0.5691], ["O", 0.6168, 0.9979, 0.9193], ["O", 0.6442, 0.5342, 0.2055], ["O", 0.0379, 0.2406, 0.2928], ["O", 0.4264, 0.168, 0.5798], ["Lu", 0.3871, 0.1244, 0.2504], ["Lu", 0.7921, 0.0817, 0.9733], ["O", 0.3472, 0.8788, 0.5779], ["O", 0.8044, 0.4987, 0.3926], ["Lu", 0.6008, 0.8265, 0.0276], ["Si", 0.5499, 0.1341, 0.5252], ["Lu", 0.1151, 0.1272, 0.1555], ["Lu", 0.772, 0.8723, 0.5509], ["O", 0.3597, 0.6868, 0.4116], ["O", 0.0678, 0.7774, 0.1005], ["O", 0.721, 0.136, 0.1288], ["O", 0.836, 0.4336, 0.1678]]}, "run_times": ["r²SCAN and HSE06 on the channel's crystal in our DFT code (8 atoms): 8 s on 16 vCPUs (Intel Xeon).", "melt, quench and vibrations of the glass with PET-MAD, 6 runs (102 atoms): 2,100 to 2,197 s each on 4 vCPUs (AMD EPYC).", "r²SCAN relaxation of the glass in our DFT code, 6 runs (102 atoms): 210 to 1,377 s each on 16 vCPUs (AMD EPYC, Intel Xeon).", "levels of the glass in our DFT code, once with HSE06 and twice with dielectric-dependent PBE0, 6 runs (102 atoms): 785 to 1,165 s each on 16 vCPUs (AMD EPYC, Intel Xeon).", "melt and quench of the insulator on the channel with PET-MAD, 10 runs (277 atoms): 814 to 1,359 s each on 16 vCPUs (AMD EPYC, Intel Xeon).", "r²SCAN relaxation of the stack in our DFT code, 10 runs (373 atoms): 285 to 1,320 s each on 16 vCPUs (Intel Xeon)."]}